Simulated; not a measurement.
{"series": "Capture at the (+3/+2) level of N_O in α-quartz SiO₂, alone and with a neighbouring defect", "what_changes": "the neighbour", "about": "These values are gathered from the members' own records, and the series may have further members that aren't given here. A pair of members is compared in the methods that have both. The methods disagree on it if two put it in opposite orders, each by more than any stated margin, and it's otherwise too close to tell if one is within that margin. Signs are counted likewise. A percentage is null where the mean size is within the margin. Agreement between methods doesn't show that they're right.", "quantities": [{"quantity": "the level above the valence band, in eV", "methods_and_checks": ["DFT, in supercells of 120 to 224 sites, with the screened hybrid HSE06, r²SCAN with 1/ε∞ of exact exchange (DD-r²SCAN), the middle-range hybrid HISS and plain r²SCAN. Each has its own band edges and its own curves, along the line between the two charges' minima. A small v is a vacancy. HSE06's levels passed their lab check, missing 55 measured ones, mostly in Si, Ge and GaN, by 0.13 eV on average (10% of the gap), while HISS's and r²SCAN's failed it. HSE06's differences within a host missed by 0.14 eV, nearly their own mean size, its only three in oxides were about 0.4 eV too shallow, and no gate oxide or silicon nitride was checked."], "members": [{"member": "B_Si–N_O", "note": "Its own record has further notes. In B_Si–N_O(+3), B has left its site. Its +2 is a form that was reached from a neighbouring charge, 0.32 eV (4% of the gap) under the search's, and other members may have such a form uncounted. It's outside the gap in HSE06 and r²SCAN. The search for starts, in HSE06 or r²SCAN, met a state well under its own lowest B_Si–N_O(+3), at this charge or another, in which the host had rearranged further or another defect had formed. That state wasn't taken as a start. The search for starts, in HSE06 or r²SCAN, met a state well under its own lowest B_Si–N_O(+2), at this charge or another, in which the host had rearranged further or another defect had formed. That state wasn't taken as a start.", "HSE06": -0.16, "DD-r²SCAN": 1.53, "HISS": 0.46, "r²SCAN": -0.92}, {"member": "N_O–S_O", "note": "Its own record has further notes. In N_O–S_O(+3), S has left its site. In N_O–S_O(+2), S has left its site. It's outside the gap in r²SCAN. The search for starts, in HSE06 or r²SCAN, met a state well under its own lowest N_O–S_O(+2), at this charge or another, in which the host had rearranged further or another defect had formed. That state wasn't taken as a start.", "HSE06": 0.17, "DD-r²SCAN": 1.93, "HISS": 0.86, "r²SCAN": -0.61}], "agreement": {"margin": 0.03, "all methods": {"on_each_member's_sign": {"agree": 0, "disagree": 2}, "on_each_pair's_order": {"agree": 1, "disagree": 0}}, "DD-r²SCAN against HSE06": {"on_each_member's_sign": {"agree": 1, "disagree": 1}, "on_each_pair's_order": {"agree": 1, "disagree": 0}, "mean_difference": 1.73, "mean_absolute_difference_as_percent_of_the_mean_size": 1045.5, "mean_absolute_difference_in_changes_between_members_as_percent_of_their_mean_size": 21.2}, "HISS against HSE06": {"on_each_member's_sign": {"agree": 1, "disagree": 1}, "on_each_pair's_order": {"agree": 1, "disagree": 0}, "mean_difference": 0.655, "mean_absolute_difference_as_percent_of_the_mean_size": 397.0, "mean_absolute_difference_in_changes_between_members_as_percent_of_their_mean_size": 21.2}, "r²SCAN against HSE06": {"on_each_member's_sign": {"agree": 1, "disagree": 1}, "on_each_pair's_order": {"agree": 1, "disagree": 0}, "mean_difference": -0.77, "mean_absolute_difference_as_percent_of_the_mean_size": 466.7, "mean_absolute_difference_in_changes_between_members_as_percent_of_their_mean_size": 6.1}}}, {"quantity": "the mean of the two charges' relaxation energies, in eV", "methods_and_checks": ["DFT, in supercells of 120 to 224 sites, with the screened hybrid HSE06, r²SCAN with 1/ε∞ of exact exchange (DD-r²SCAN), the middle-range hybrid HISS and plain r²SCAN. Each has its own band edges and its own curves, along the line between the two charges' minima. A small v is a vacancy. These missed their lab check: 20 in HSE06, mostly in GaN, were too large by 0.17 eV on average (53% of their mean), as an offset and not a factor, though changes within a host were good to 28%."], "members": [{"member": "B_Si–N_O", "note": "Its own record has further notes. In B_Si–N_O(+3), B has left its site. Its +2 is a form that was reached from a neighbouring charge, 0.32 eV (4% of the gap) under the search's, and other members may have such a form uncounted. HSE06's, HISS's and r²SCAN's rest on an extended curve.", "HSE06": 2.84, "DD-r²SCAN": 3.1, "HISS": 3.08}, {"member": "N_O–S_O", "note": "Its own record has further notes. In N_O–S_O(+3), S has left its site. In N_O–S_O(+2), S has left its site. HSE06's and r²SCAN's rest on an extended curve.", "HSE06": 1.83, "DD-r²SCAN": 1.96, "HISS": 1.95, "r²SCAN": 1.69}]}, {"quantity": "the classical barrier to capturing a hole, in eV, where the level is in the gap and the curves give one under 2.5", "methods_and_checks": ["DFT, in supercells of 120 to 224 sites, with the screened hybrid HSE06, r²SCAN with 1/ε∞ of exact exchange (DD-r²SCAN), the middle-range hybrid HISS and plain r²SCAN. Each has its own band edges and its own curves, along the line between the two charges' minima. A small v is a vacancy. These missed their lab check: half of 16 in HSE06 were 0.12 to 2.3 eV where the measured activation energy is under 0.09, so a high one doesn't show that the real capture is slow."], "members": [{"member": "B_Si–N_O", "note": "Its own record has further notes. In B_Si–N_O(+3), B has left its site. Its +2 is a form that was reached from a neighbouring charge, 0.32 eV (4% of the gap) under the search's, and other members may have such a form uncounted."}, {"member": "N_O–S_O", "note": "Its own record has further notes. In N_O–S_O(+3), S has left its site. In N_O–S_O(+2), S has left its site.", "DD-r²SCAN": 0.02}]}]}